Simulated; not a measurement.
{"material": "LuNiB4", "space_group": "Pbam (55)", "method": "Plane-wave PAW DFT in our DFT code, on a perfect, fully ordered crystal, which may really be disordered, or stable only at another pressure or temperature. The main method, r²SCAN, relaxed it at 0 K within its space group, and searched its primitive cell for a lower electronic or magnetic state. Its Fermi surface is in r²SCAN, PBEsol, LAK (the meta-GGA of Lebeda, Aschebrock and Kümmel), HSE06 and r²SCAN with spin–orbit coupling, all from that structure and any moments, with no further search. Spin–orbit coupling is left out unless it's named. The interpolated bands were cut into sheets at a row of energies, for a thermal mean at 295 K, and Chambers's formula was summed over the electrons' semiclassical orbits on them, without magnetic breakdown. Except in any section on phonons, the scattering isn't calculated. Every state is assumed to have either the same mean free path λ or the same relaxation time, whose size then cancels from the weak-field Hall coefficient. In r²SCAN, PBEsol, LAK and r²SCAN with spin–orbit coupling the sheets are the program's coarser ones, since the run with the usual ones failed. The Hall tensors for assumed scattering in r²SCAN, PBEsol, LAK and r²SCAN with spin–orbit coupling, at 295 K, and any bands' parts of them, come instead from further runs, in which our own code summed the weak-field limit of Chambers's formula over the sheets' triangles, with no orbits. Those sheets were cut at the usual accuracy, though in PBEsol without the program's optional refinement.", "definitions": "The Hall tensor R is that of E = (R B) × J, and is negative for electrons. Its mean is a third of its trace. The Hall density is 1/|eR|, from that mean, and counts the carriers only for a single round pocket. ρλ is the resistivity times an equal path, and its mean is that of the mean conductivity. The Hall mobility is the size of the mean R over the mean resistivity, so in an anisotropic metal it mixes directions. It's left out where the anisotropy is extreme, or puts it above the mobility for every choice of axes. The ballistic conductance is per area of the named plane. x lies along a, y in the plane of a and b, and z at right angles to both.", "tests": "Our tests, as shares of a Hall tensor's largest component (or of 0.5e-10 m³/C, if that is more), for assumed scattering: in the main method, finer meshes and sheets moved about 4,000 metals' tensors at 0 K by a median 0.3%, about one in 100 by over 10%, and the worst by 56%. Our own sum over the triangles stands in for the orbits where the usual sheets failed, where ρλ differs over tenfold between directions, or where the tensors at 0 and 295 K lie very far apart. In PBEsol, VASP with BoltzTraP2 repeated 131 cells of up to 8 atoms within a median 2.5% for equal paths and 5% for equal times, though a tenth were over about 20% off, and the worst 73%. The finer settings moved the mean transverse magnetoresistance at 100 T nm by a median 0.3% of itself and up to 20%, where it's over 0.001%. HSE06's k-mesh is twice as coarse as the others', and neither it nor the phonons' meshes were tested.", "lab_check": "Our Hall coefficients missed their lab check, which was fixed beforehand for equal paths. In 15 nonmagnetic compounds at room temperature, two of them silicides and none an aluminide, the main method's differed from the measured ones by a median 59%, with one sign wrong, and 5 of 14 elements' signs were wrong too. For equal times the compounds' differed by 57%, with no sign wrong. With the phonons' own scattering they differed by 39%, with no sign wrong, in the 14 that gave a value. Most of the measurements are of films or were read off figures, and three doubtful ones were left out. Other studies of three of our worst misses, which we looked for only afterwards, differ from those used by up to tenfold and lie nearer to ours, so these figures may overstate our errors up to twofold.", "series": ["Crystals in Pbam with 4+4+4+4 B, 4 Lu and 4 X in the primitive cell: Hall coefficients"], "doubts": ["Some of these results are doubtful; see the notes after them."], "with_the_phonons'_scattering": "Its phonons weren't calculated, so its stability is unchecked too.", "Hall_coefficient_at_295_K_for_assumed_scattering_1e-10_m3_C": {"r²SCAN": {"equal_mean_free_paths": {"field along a": -3.38, "field along b": -3.55, "field along c": 4.11, "mean": -0.937}, "equal_relaxation_times": {"field along a": -0.224, "field along b": -0.588, "field along c": 3.72, "mean": 0.97}}, "PBEsol": {"equal_mean_free_paths": {"field along a": -2.93, "field along b": -3.35, "field along c": 4.09, "mean": -0.732}, "equal_relaxation_times": {"field along a": 0.078, "field along b": -0.493, "field along c": 2.44, "mean": 0.674}}, "LAK": {"equal_mean_free_paths": {"field along a": -3.41, "field along b": -3.4, "field along c": 3.6, "mean": -1.07}, "equal_relaxation_times": {"field along a": 0.38, "field along b": 0.025, "field along c": 3.86, "mean": 1.42}}, "HSE06": {"equal_mean_free_paths": {"field along a": -3.64, "field along b": -3.88, "field along c": 1.75, "mean": -1.92}, "equal_relaxation_times": {"field along a": 1.04, "field along b": 0.314, "field along c": 4.34, "mean": 1.9}}, "r²SCAN with spin–orbit coupling": {"equal_mean_free_paths": {"field along a": -3.03, "field along b": -3.28, "field along c": 4.2, "mean": -0.703}, "equal_relaxation_times": {"field along a": 0.08, "field along b": -0.308, "field along c": 3.86, "mean": 1.21}}}, "its_mean_for_equal_paths": {"sign": "All 5 methods with a value have it negative, though they share that assumption.", "range_across_methods_1e-10_m3_C": 1.22, "as_percent_of_their_mean_size": 110.0, "equal_times_give_the_opposite_sign_in": ["r²SCAN", "PBEsol", "LAK", "HSE06", "r²SCAN with spin–orbit coupling"]}, "by_band_in_r²SCAN_for_equal_paths": {"about": "The bands near the Fermi level, upwards in energy, but for those with next to no part. Two that a screw axis sticks together on a face of the zone count as one.", "bands": [{"percent_of_the_conductivity": 3.6, "part_of_the_mean_Hall_coefficient_1e-10_m3_C": 0.91}, {"percent_of_the_conductivity": 35.0, "part_of_the_mean_Hall_coefficient_1e-10_m3_C": 1.67}, {"percent_of_the_conductivity": 60.0, "part_of_the_mean_Hall_coefficient_1e-10_m3_C": -3.04}, {"percent_of_the_conductivity": 1.4, "part_of_the_mean_Hall_coefficient_1e-10_m3_C": -0.481}]}, "magnetoresistance": {"about": "The rise of the resistivity in a field, in % and to no finer than 0.001, for equal paths. It depends only on the field times the path. A mean is over fields and currents along x, y and z. These values have no lab check.", "transverse_mean": {"r²SCAN": {"100 T nm": 2.2, "1000 T nm": 55.0}, "PBEsol": {"100 T nm": 2.1, "1000 T nm": 56.0}, "LAK": {"100 T nm": 2.2, "1000 T nm": 54.0}, "HSE06": {"100 T nm": 2.0, "1000 T nm": 51.0}, "r²SCAN with spin–orbit coupling": {"100 T nm": 3.3, "1000 T nm": 82.0}}, "longitudinal_mean": {"r²SCAN": {"100 T nm": 1.2, "1000 T nm": 22.0}, "PBEsol": {"100 T nm": 1.2, "1000 T nm": 22.0}, "LAK": {"100 T nm": 1.3, "1000 T nm": 22.0}, "HSE06": {"100 T nm": 1.2, "1000 T nm": 25.0}, "r²SCAN with spin–orbit coupling": {"100 T nm": 1.1, "1000 T nm": 15.0}}, "in_r²SCAN_at_100_T_nm": {"field along x": {"current along x": 1.3, "current along y": 3.6, "current along z": 1.1}, "field along y": {"current along x": 2.4, "current along y": 1.9, "current along z": 1.5}, "field along z": {"current along x": 1.7, "current along y": 2.7, "current along z": 0.5}}}, "Fermi_surface": {"r²SCAN": {"rho_lambda_1e-16_ohm_m2": {"along a": 19.2, "along b": 32.0, "along c": 10.6, "mean": 16.9}, "mean_speed_1e5_m_s": 4.01, "ballistic_conductance_1e15_S_m2": {"(001)": 0.587, "(100)": 0.413, "(010)": 0.299, "(110)": 0.384, "(101)": 0.552, "(011)": 0.573, "(111)": 0.54}}, "PBEsol": {"rho_lambda_1e-16_ohm_m2": {"along a": 18.4, "along b": 31.3, "along c": 10.9, "mean": 16.8}, "mean_speed_1e5_m_s": 3.84, "ballistic_conductance_1e15_S_m2": {"(001)": 0.579, "(100)": 0.423, "(010)": 0.303, "(110)": 0.393, "(101)": 0.55, "(011)": 0.567, "(111)": 0.538}}, "LAK": {"rho_lambda_1e-16_ohm_m2": {"along a": 19.1, "along b": 31.7, "along c": 10.7, "mean": 16.9}, "mean_speed_1e5_m_s": 4.01, "ballistic_conductance_1e15_S_m2": {"(001)": 0.587, "(100)": 0.416, "(010)": 0.3, "(110)": 0.387, "(101)": 0.551, "(011)": 0.573, "(111)": 0.539}}, "HSE06": {"rho_lambda_1e-16_ohm_m2": {"along a": 19.6, "along b": 33.2, "along c": 11.3, "mean": 17.7}, "mean_speed_1e5_m_s": 4.86, "ballistic_conductance_1e15_S_m2": {"(001)": 0.561, "(100)": 0.401, "(010)": 0.281, "(110)": 0.377, "(101)": 0.525, "(011)": 0.547, "(111)": 0.514}}, "r²SCAN with spin–orbit coupling": {"rho_lambda_1e-16_ohm_m2": {"along a": 19.8, "along b": 33.0, "along c": 10.7, "mean": 17.2}, "mean_speed_1e5_m_s": 3.96, "ballistic_conductance_1e15_S_m2": {"(001)": 0.583, "(100)": 0.401, "(010)": 0.29, "(110)": 0.374, "(101)": 0.547, "(011)": 0.569, "(111)": 0.535}}}, "at_0_K": {"Hall_coefficient_1e-10_m3_C": {"r²SCAN": {"equal_mean_free_paths": {"field along a": -3.65, "field along b": -4.05, "field along c": 4.65, "mean": -1.02}, "equal_relaxation_times": {"field along a": -0.555, "field along b": -0.791, "field along c": 3.79, "mean": 0.816}}}, "largest_change_of_a_component_with_finer_meshes_and_sheets_in_r²SCAN": {"equal_mean_free_paths": {"1e-10_m3_C": 0.01, "percent_of_the_largest_component": 0.2}, "equal_relaxation_times": {"1e-10_m3_C": 0.009, "percent_of_the_largest_component": 0.2}}}, "copper_calculated_likewise": {"Hall_coefficient_at_295_K_1e-10_m3_C": {"with_the_phonons'_scattering": {"r²SCAN": -0.399, "PBEsol": -0.389, "RPBE": -0.477}, "equal_mean_free_paths": {"r²SCAN": -0.357, "PBEsol": -0.358, "LAK": -0.35, "HSE06": -0.375}, "equal_relaxation_times": {"r²SCAN": -0.452, "PBEsol": -0.453, "LAK": -0.444, "HSE06": -0.472}}, "transverse_magnetoresistance_at_100_T_nm_percent": {"r²SCAN": 0.027, "PBEsol": 0.027, "LAK": 0.027, "HSE06": 0.028}}, "structure_in_r²SCAN": {"conventional_cell": {"lengths_A": [5.8366, 11.3209, 3.3366], "angles_deg": [90.0, 90.0, 90.0]}, "primitive_vectors_A": [[5.8366, 0.0, 0.0], [0.0, 11.3209, 0.0], [0.0, 0.0, 3.3366]], "fractional_sites": [["Lu", 0.127, 0.1504, 0.0], ["Lu", 0.873, 0.8496, 0.0], ["Lu", 0.373, 0.6504, 0.0], ["Lu", 0.627, 0.3496, 0.0], ["Ni", 0.1338, 0.4118, 0.0], ["Ni", 0.8662, 0.5882, 0.0], ["Ni", 0.3662, 0.9118, 0.0], ["Ni", 0.6338, 0.0882, 0.0], ["B", 0.022, 0.6921, 0.5], ["B", 0.978, 0.3079, 0.5], ["B", 0.478, 0.1921, 0.5], ["B", 0.522, 0.8079, 0.5], ["B", 0.114, 0.5477, 0.5], ["B", 0.886, 0.4523, 0.5], ["B", 0.386, 0.0477, 0.5], ["B", 0.614, 0.9523, 0.5], ["B", 0.1365, 0.9672, 0.5], ["B", 0.8635, 0.0328, 0.5], ["B", 0.3635, 0.4672, 0.5], ["B", 0.6365, 0.5328, 0.5], ["B", 0.214, 0.8145, 0.5], ["B", 0.786, 0.1855, 0.5], ["B", 0.286, 0.3145, 0.5], ["B", 0.714, 0.6855, 0.5]]}, "notes_on_the_results": {"doubts": ["In HSE06 the program warned of a possible lower state, with a gap or unpaired spins, though true metals can get that warning too. None was searched for.", "The mean Hall coefficient's sign depends on the scattering: r²SCAN's for equal paths is the opposite of that for equal times, and so may be wrong.", "In r²SCAN its bands' parts of the mean Hall coefficient for equal paths nearly cancel, so unequal scattering could change even its sign.", "In r²SCAN its ρλ differs 3-fold between directions, so a polycrystal's Hall coefficient can lie far from this mean."]}, "run_times": ["r²SCAN relaxation of the crystal, with a search for lower electronic states, in our DFT code (24 atoms): 289 s on 32 vCPUs (AMD EPYC).", "r²SCAN Fermi sheets at 295 K, with their orbits in a magnetic field, in our DFT code, in which at least one calculation stopped for want of memory: 239 s on 16 vCPUs (AMD EPYC).", "r²SCAN Fermi sheets at 295 K, with their orbits in a magnetic field, in our DFT code (24 atoms): 86 s on 16 vCPUs (AMD EPYC).", "r²SCAN Fermi sheets at 0 K, with their orbits in a magnetic field, in our DFT code, 2 runs (24 atoms): 44 to 171 s each on 16 vCPUs (AMD EPYC, Intel Xeon).", "PBEsol Fermi sheets at 295 K, with their orbits in a magnetic field, in our DFT code, in which at least one calculation stopped for want of memory: 667 s on 16 vCPUs (Intel Xeon).", "PBEsol Fermi sheets at 295 K, with their orbits in a magnetic field, in our DFT code (24 atoms): 112 s on 16 vCPUs (Intel Xeon).", "LAK Fermi sheets at 295 K, with their orbits in a magnetic field, in our DFT code, in which at least one calculation stopped for want of memory: 452 s on 16 vCPUs (Intel Xeon).", "LAK Fermi sheets at 295 K, with their orbits in a magnetic field, in our DFT code (24 atoms): 75 s on 16 vCPUs (AMD EPYC).", "HSE06 Fermi sheets at 295 K, with their orbits in a magnetic field, in our DFT code (24 atoms): 1,373 s on 16 vCPUs (Intel Xeon).", "r²SCAN with spin–orbit coupling Fermi sheets at 295 K, with their orbits in a magnetic field, in our DFT code, in which at least one calculation stopped for want of memory: 2,469 s on 16 vCPUs (Intel Xeon).", "r²SCAN with spin–orbit coupling Fermi sheets at 295 K, with their orbits in a magnetic field, in our DFT code (24 atoms): 572 s on 16 vCPUs (Intel Xeon).", "r²SCAN Fermi sheets at 295 K, for the sum over their triangles, in our DFT code (24 atoms): 824 s on 16 vCPUs (Intel Xeon).", "PBEsol Fermi sheets at 295 K, for the sum over their triangles, in our DFT code (24 atoms): 108 s on 16 vCPUs (Intel Xeon).", "LAK Fermi sheets at 295 K, for the sum over their triangles, in our DFT code, 2 runs (24 atoms): 62 to 588 s each on 16 vCPUs (AMD EPYC, Intel Xeon).", "r²SCAN with spin–orbit coupling Fermi sheets at 295 K, for the sum over their triangles, in our DFT code, 2 runs (24 atoms): 249 to 2,770 s each on 16 vCPUs (AMD EPYC, Intel Xeon)."]}